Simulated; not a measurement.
{"formula": "Na2CuP4O12", "space_group": "C2/c", "property": "infrared spectrum", "method": {"name": "r²SCAN, from the harmonic vibrations at Γ and the Born charges, with those charges from Berry phases, and with the electronic permittivity in HSE06", "program": "dft", "known_error": "In our tests of r²SCAN on 200 measured infrared and Raman lines of 41 crystals, half of the frequencies were within 1.6% and nine in ten within 7%, soft ones worst, but no intensity was compared with a measurement; none of those tests was on a magnet."}, "notes": ["In our tests HSE06's electronic permittivity was 5% below the measured one in MnO, and 7 to 25% below PBEsol+U's in four oxides.", "By symmetry, the optical modes are 27Ag + 30Bg, seen in Raman spectra alone; and 26Au + 28Bu, seen in infrared spectra alone.", "Only a few kinds of bond are examined in naming a mode's motion, so it may also stretch others.", "The lines are at their harmonic, transverse frequencies. Stability away from Γ wasn't calculated. Intensities are areas, averaged over directions and for a mole of the formula as it's written. A relative one has the largest as 100, and is null where symmetry forbids the line. Brackets give the direction of the field that is absorbed. Only the main shares of the kinetic energy are given.", "The remaining notes are on the crystal's structure and ground state.", "r²SCAN can choose the wrong magnetic order, or give one to a crystal that really has none."], "caution": "Some of these results are doubtful; see the notes after them.", "values": {"infrared_active_lines": 54, "strongest_line_cm-1": 888, "its_intensity_km_per_mol": 2520, "total_intensity_km_per_mol": 12116, "highest_polar_longitudinal_frequency_cm-1": 1323, "lines": [{"frequency_cm-1": 29, "symmetry": "Bg", "relative_intensity": null, "raman_active": true, "kinetic_energy": "O 52%, Na 35%"}, {"frequency_cm-1": 48, "symmetry": "Bu (⊥ b)", "relative_intensity": 0, "raman_active": false, "kinetic_energy": "O 69%"}, {"frequency_cm-1": 57, "symmetry": "Bg", "relative_intensity": null, "raman_active": true, "kinetic_energy": "O 43%, Cu 33%, P 17%"}, {"frequency_cm-1": 57, "symmetry": "Ag", "relative_intensity": null, "raman_active": true, "kinetic_energy": "O 50%, P 31%, Cu 17%"}, {"frequency_cm-1": 75, "symmetry": "Bu (⊥ b)", "relative_intensity": 0, "raman_active": false, "kinetic_energy": "O 49%, Na 20%, Cu 20%"}, {"frequency_cm-1": 76, "symmetry": "Bg", "relative_intensity": null, "raman_active": true, "kinetic_energy": "O 56%, P 21%"}, {"frequency_cm-1": 78, "symmetry": "Au (∥ b)", "relative_intensity": 2, "raman_active": false, "kinetic_energy": "Na 59%, O 29%"}, {"frequency_cm-1": 80, "symmetry": "Bg", "relative_intensity": null, "raman_active": true, "kinetic_energy": "O 49%, Cu 27%"}, {"frequency_cm-1": 95, "symmetry": "Bu (⊥ b)", "relative_intensity": 2, "raman_active": false, "kinetic_energy": "Na 54%, O 26%"}, {"frequency_cm-1": 99, "symmetry": "Ag", "relative_intensity": null, "raman_active": true, "kinetic_energy": "Na 86%"}, {"frequency_cm-1": 102, "symmetry": "Bg", "relative_intensity": null, "raman_active": true, "kinetic_energy": "O 44%, Cu 30%"}, {"frequency_cm-1": 117, "symmetry": "Bu (⊥ b)", "relative_intensity": 2, "raman_active": false, "kinetic_energy": "O 61%, Cu 23%, P 16%"}, {"frequency_cm-1": 118, "symmetry": "Ag", "relative_intensity": null, "raman_active": true, "kinetic_energy": "O 65%, P 23%"}, {"frequency_cm-1": 120, "symmetry": "Bg", "relative_intensity": null, "raman_active": true, "kinetic_energy": "O 47%, Na 36%"}, {"frequency_cm-1": 121, "symmetry": "Ag", "relative_intensity": null, "raman_active": true, "kinetic_energy": "O 72%, P 17%"}, {"frequency_cm-1": 128, "symmetry": "Au (∥ b)", "relative_intensity": 0, "raman_active": false, "kinetic_energy": "O 75%, P 23%"}, {"frequency_cm-1": 128, "symmetry": "Bg", "relative_intensity": null, "raman_active": true, "kinetic_energy": "O 67%, P 22%"}, {"frequency_cm-1": 129, "symmetry": "Bu (⊥ b)", "relative_intensity": 0, "raman_active": false, "kinetic_energy": "O 64%, P 19%"}, {"frequency_cm-1": 137, "symmetry": "Bu (⊥ b)", "relative_intensity": 0, "raman_active": false, "kinetic_energy": "O 55%, Na 20%, Cu 16%"}, {"frequency_cm-1": 142, "symmetry": "Au (∥ b)", "relative_intensity": 2, "raman_active": false, "kinetic_energy": "O 56%, Na 33%"}, {"frequency_cm-1": 152, "symmetry": "Bg", "relative_intensity": null, "raman_active": true, "kinetic_energy": "O 64%"}, {"frequency_cm-1": 166, "symmetry": "Au (∥ b)", "relative_intensity": 0, "raman_active": false, "kinetic_energy": "O 87%"}, {"frequency_cm-1": 177, "symmetry": "Bg", "relative_intensity": null, "raman_active": true, "kinetic_energy": "O 74%"}, {"frequency_cm-1": 178, "symmetry": "Ag", "relative_intensity": null, "raman_active": true, "kinetic_energy": "Na 67%, O 24%"}, {"frequency_cm-1": 184, "symmetry": "Au (∥ b)", "relative_intensity": 1, "raman_active": false, "kinetic_energy": "Na 84%"}, {"frequency_cm-1": 187, "symmetry": "Ag", "relative_intensity": null, "raman_active": true, "kinetic_energy": "O 76%, P 16%"}, {"frequency_cm-1": 194, "symmetry": "Bu (⊥ b)", "relative_intensity": 3, "raman_active": false, "kinetic_energy": "O 48%, Na 42%"}, {"frequency_cm-1": 210, "symmetry": "Au (∥ b)", "relative_intensity": 0, "raman_active": false, "kinetic_energy": "O 67%"}, {"frequency_cm-1": 210, "symmetry": "Bg", "relative_intensity": null, "raman_active": true, "kinetic_energy": "Na 80%, O 16%"}, {"frequency_cm-1": 218, "symmetry": "Ag", "relative_intensity": null, "raman_active": true, "kinetic_energy": "O 55%, Na 24%"}, {"frequency_cm-1": 219, "symmetry": "Bu (⊥ b)", "relative_intensity": 5, "raman_active": false, "kinetic_energy": "O 52%, Na 36%"}, {"frequency_cm-1": 221, "symmetry": "Bg", "relative_intensity": null, "raman_active": true, "kinetic_energy": "Na 60%, O 25%"}, {"frequency_cm-1": 225, "symmetry": "Au (∥ b)", "relative_intensity": 2, "raman_active": false, "kinetic_energy": "O 62%, Cu 21%"}, {"frequency_cm-1": 234, "symmetry": "Bu (⊥ b)", "relative_intensity": 3, "raman_active": false, "kinetic_energy": "Na 75%, O 17%"}, {"frequency_cm-1": 238, "symmetry": "Ag", "relative_intensity": null, "raman_active": true, "kinetic_energy": "O 61%, Cu 25%"}, {"frequency_cm-1": 240, "symmetry": "Au (∥ b)", "relative_intensity": 0, "raman_active": false, "kinetic_energy": "Na 74%, O 22%"}, {"frequency_cm-1": 243, "symmetry": "Ag", "relative_intensity": null, "raman_active": true, "kinetic_energy": "Na 61%, O 35%"}, {"frequency_cm-1": 270, "symmetry": "Bu (⊥ b)", "relative_intensity": 0, "raman_active": false, "kinetic_energy": "O 75%"}, {"frequency_cm-1": 270, "symmetry": "Bg", "relative_intensity": null, "raman_active": true, "kinetic_energy": "O 76%, P 16%"}, {"frequency_cm-1": 279, "symmetry": "Bu (⊥ b)", "relative_intensity": 0, "raman_active": false, "kinetic_energy": "O 51%, Cu 27%, P 22%"}, {"frequency_cm-1": 287, "symmetry": "Ag", "relative_intensity": null, "raman_active": true, "kinetic_energy": "O 79%"}, {"frequency_cm-1": 287, "symmetry": "Bg", "relative_intensity": null, "raman_active": true, "kinetic_energy": "O 40%, Cu 25%, P 18%"}, {"frequency_cm-1": 296, "symmetry": "Au (∥ b)", "relative_intensity": 9, "raman_active": false, "kinetic_energy": "O 65%, Cu 29%"}, {"frequency_cm-1": 316, "symmetry": "Bu (⊥ b)", "relative_intensity": 0, "raman_active": false, "kinetic_energy": "O 89%"}, {"frequency_cm-1": 319, "symmetry": "Au (∥ b)", "relative_intensity": 0, "raman_active": false, "kinetic_energy": "O 80%"}, {"frequency_cm-1": 325, "symmetry": "Ag", "relative_intensity": null, "raman_active": true, "kinetic_energy": "O 84%"}, {"frequency_cm-1": 327, "symmetry": "Bg", "relative_intensity": null, "raman_active": true, "kinetic_energy": "O 89%"}, {"frequency_cm-1": 335, "symmetry": "Ag", "relative_intensity": null, "raman_active": true, "kinetic_energy": "O 75%"}, {"frequency_cm-1": 340, "symmetry": "Au (∥ b)", "relative_intensity": 2, "raman_active": false, "kinetic_energy": "O 86%"}, {"frequency_cm-1": 364, "symmetry": "Au (∥ b)", "relative_intensity": 1, "raman_active": false, "kinetic_energy": "O 86%"}, {"frequency_cm-1": 366, "symmetry": "Ag", "relative_intensity": null, "raman_active": true, "kinetic_energy": "O 85%"}, {"frequency_cm-1": 367, "symmetry": "Bg", "relative_intensity": null, "raman_active": true, "kinetic_energy": "O 83%"}, {"frequency_cm-1": 373, "symmetry": "Bu (⊥ b)", "relative_intensity": 2, "raman_active": false, "kinetic_energy": "O 80%"}, {"frequency_cm-1": 387, "symmetry": "Bg", "relative_intensity": null, "raman_active": true, "kinetic_energy": "O 86%"}, {"frequency_cm-1": 389, "symmetry": "Au (∥ b)", "relative_intensity": 0, "raman_active": false, "kinetic_energy": "O 76%, P 18%"}, {"frequency_cm-1": 390, "symmetry": "Bu (⊥ b)", "relative_intensity": 2, "raman_active": false, "kinetic_energy": "O 86%"}, {"frequency_cm-1": 395, "symmetry": "Ag", "relative_intensity": null, "raman_active": true, "kinetic_energy": "O 80%, P 16%"}, {"frequency_cm-1": 407, "symmetry": "Bg", "relative_intensity": null, "raman_active": true, "kinetic_energy": "O 77%, P 16%"}, {"frequency_cm-1": 410, "symmetry": "Bu (⊥ b)", "relative_intensity": 0, "raman_active": false, "kinetic_energy": "O 79%, P 16%"}, {"frequency_cm-1": 429, "symmetry": "Bu (⊥ b)", "relative_intensity": 0, "raman_active": false, "kinetic_energy": "O 76%, P 23%"}, {"frequency_cm-1": 430, "symmetry": "Bg", "relative_intensity": null, "raman_active": true, "kinetic_energy": "O 78%, P 22%"}, {"frequency_cm-1": 440, "symmetry": "Ag", "relative_intensity": null, "raman_active": true, "kinetic_energy": "O 68%, P 32%"}, {"frequency_cm-1": 442, "symmetry": "Au (∥ b)", "relative_intensity": 0, "raman_active": false, "kinetic_energy": "O 68%, P 31%"}, {"frequency_cm-1": 460, "symmetry": "Au (∥ b)", "relative_intensity": 3, "raman_active": false, "kinetic_energy": "O 69%, P 28%"}, {"frequency_cm-1": 463, "symmetry": "Ag", "relative_intensity": null, "raman_active": true, "kinetic_energy": "O 67%, P 30%"}, {"frequency_cm-1": 473, "symmetry": "Bu (⊥ b)", "relative_intensity": 54, "raman_active": false, "kinetic_energy": "O 58%, P 41%"}, {"frequency_cm-1": 489, "symmetry": "Bg", "relative_intensity": null, "raman_active": true, "kinetic_energy": "O 61%, P 38%"}, {"frequency_cm-1": 497, "symmetry": "Bu (⊥ b)", "relative_intensity": 7, "raman_active": false, "kinetic_energy": "O 59%, P 41%"}, {"frequency_cm-1": 512, "symmetry": "Bg", "relative_intensity": null, "raman_active": true, "kinetic_energy": "O 61%, P 38%"}, {"frequency_cm-1": 540, "symmetry": "Ag", "relative_intensity": null, "raman_active": true, "kinetic_energy": "O 77%, P 20%"}, {"frequency_cm-1": 543, "symmetry": "Au (∥ b)", "relative_intensity": 0, "raman_active": false, "kinetic_energy": "O 83%"}, {"frequency_cm-1": 549, "symmetry": "Bu (⊥ b)", "relative_intensity": 16, "raman_active": false, "kinetic_energy": "O 68%, P 28%"}, {"frequency_cm-1": 557, "symmetry": "Bg", "relative_intensity": null, "raman_active": true, "kinetic_energy": "O 64%, P 31%"}, {"frequency_cm-1": 560, "symmetry": "Au (∥ b)", "relative_intensity": 4, "raman_active": false, "kinetic_energy": "O 73%, P 26%"}, {"frequency_cm-1": 561, "symmetry": "Ag", "relative_intensity": null, "raman_active": true, "kinetic_energy": "O 83%, P 17%"}, {"frequency_cm-1": 581, "symmetry": "Bu (⊥ b)", "relative_intensity": 4, "raman_active": false, "kinetic_energy": "O 74%, P 22%"}, {"frequency_cm-1": 588, "symmetry": "Bg", "relative_intensity": null, "raman_active": true, "kinetic_energy": "O 77%, P 19%"}, {"frequency_cm-1": 598, "symmetry": "Au (∥ b)", "relative_intensity": 0, "raman_active": false, "kinetic_energy": "O 79%, P 20%"}, {"frequency_cm-1": 599, "symmetry": "Ag", "relative_intensity": null, "raman_active": true, "kinetic_energy": "O 76%, P 23%"}, {"frequency_cm-1": 689, "symmetry": "Ag", "relative_intensity": null, "raman_active": true, "kinetic_energy": "O 63%, P 37%"}, {"frequency_cm-1": 698, "symmetry": "Au (∥ b)", "relative_intensity": 2, "raman_active": false, "kinetic_energy": "O 66%, P 34%"}, {"frequency_cm-1": 717, "symmetry": "Bu (⊥ b)", "relative_intensity": 6, "raman_active": false, "kinetic_energy": "P 51%, O 49%"}, {"frequency_cm-1": 723, "symmetry": "Bg", "relative_intensity": null, "raman_active": true, "kinetic_energy": "P 50%, O 50%"}, {"frequency_cm-1": 743, "symmetry": "Au (∥ b)", "relative_intensity": 4, "raman_active": false, "kinetic_energy": "P 50%, O 50%"}, {"frequency_cm-1": 751, "symmetry": "Ag", "relative_intensity": null, "raman_active": true, "kinetic_energy": "O 52%, P 47%"}, {"frequency_cm-1": 779, "symmetry": "Au (∥ b)", "relative_intensity": 0, "raman_active": false, "kinetic_energy": "P 76%, O 24%", "motion": "stretches P–O"}, {"frequency_cm-1": 784, "symmetry": "Ag", "relative_intensity": null, "raman_active": true, "kinetic_energy": "P 76%, O 24%", "motion": "stretches P–O"}, {"frequency_cm-1": 888, "symmetry": "Bu (⊥ b)", "relative_intensity": 100, "raman_active": false, "kinetic_energy": "O 86%", "motion": "stretches P–O"}, {"frequency_cm-1": 889, "symmetry": "Bg", "relative_intensity": null, "raman_active": true, "kinetic_energy": "O 86%", "motion": "stretches P–O"}, {"frequency_cm-1": 985, "symmetry": "Bu (⊥ b)", "relative_intensity": 4, "raman_active": false, "kinetic_energy": "O 78%, P 22%", "motion": "stretches P–O"}, {"frequency_cm-1": 988, "symmetry": "Bg", "relative_intensity": null, "raman_active": true, "kinetic_energy": "O 79%, P 21%", "motion": "stretches P–O"}, {"frequency_cm-1": 1009, "symmetry": "Au (∥ b)", "relative_intensity": 60, "raman_active": false, "kinetic_energy": "O 76%, P 24%", "motion": "stretches P–O"}, {"frequency_cm-1": 1016, "symmetry": "Ag", "relative_intensity": null, "raman_active": true, "kinetic_energy": "O 75%, P 25%", "motion": "stretches P–O"}, {"frequency_cm-1": 1056, "symmetry": "Bu (⊥ b)", "relative_intensity": 25, "raman_active": false, "kinetic_energy": "O 88%", "motion": "stretches P–O"}, {"frequency_cm-1": 1059, "symmetry": "Bg", "relative_intensity": null, "raman_active": true, "kinetic_energy": "O 92%", "motion": "stretches P–O"}, {"frequency_cm-1": 1065, "symmetry": "Bu (⊥ b)", "relative_intensity": 10, "raman_active": false, "kinetic_energy": "O 83%, P 17%", "motion": "stretches P–O"}, {"frequency_cm-1": 1069, "symmetry": "Bg", "relative_intensity": null, "raman_active": true, "kinetic_energy": "O 77%, P 23%", "motion": "stretches P–O"}, {"frequency_cm-1": 1094, "symmetry": "Bg", "relative_intensity": null, "raman_active": true, "kinetic_energy": "O 76%, P 24%", "motion": "stretches P–O"}, {"frequency_cm-1": 1096, "symmetry": "Bu (⊥ b)", "relative_intensity": 0, "raman_active": false, "kinetic_energy": "O 77%, P 23%", "motion": "stretches P–O"}, {"frequency_cm-1": 1098, "symmetry": "Au (∥ b)", "relative_intensity": 32, "raman_active": false, "kinetic_energy": "O 80%, P 20%", "motion": "stretches P–O"}, {"frequency_cm-1": 1099, "symmetry": "Ag", "relative_intensity": null, "raman_active": true, "kinetic_energy": "O 79%, P 20%", "motion": "stretches P–O"}, {"frequency_cm-1": 1152, "symmetry": "Ag", "relative_intensity": null, "raman_active": true, "kinetic_energy": "O 72%, P 28%", "motion": "stretches P–O"}, {"frequency_cm-1": 1159, "symmetry": "Au (∥ b)", "relative_intensity": 2, "raman_active": false, "kinetic_energy": "O 70%, P 30%", "motion": "stretches P–O"}, {"frequency_cm-1": 1245, "symmetry": "Bu (⊥ b)", "relative_intensity": 7, "raman_active": false, "kinetic_energy": "O 57%, P 43%", "motion": "stretches P–O"}, {"frequency_cm-1": 1246, "symmetry": "Bg", "relative_intensity": null, "raman_active": true, "kinetic_energy": "O 57%, P 43%", "motion": "stretches P–O"}, {"frequency_cm-1": 1258, "symmetry": "Bu (⊥ b)", "relative_intensity": 60, "raman_active": false, "kinetic_energy": "O 56%, P 44%", "motion": "stretches P–O"}, {"frequency_cm-1": 1259, "symmetry": "Ag", "relative_intensity": null, "raman_active": true, "kinetic_energy": "O 55%, P 45%", "motion": "stretches P–O"}, {"frequency_cm-1": 1270, "symmetry": "Au (∥ b)", "relative_intensity": 37, "raman_active": false, "kinetic_energy": "O 56%, P 44%", "motion": "stretches P–O"}, {"frequency_cm-1": 1277, "symmetry": "Bg", "relative_intensity": null, "raman_active": true, "kinetic_energy": "O 55%, P 45%", "motion": "stretches P–O"}, {"frequency_cm-1": 1279, "symmetry": "Ag", "relative_intensity": null, "raman_active": true, "kinetic_energy": "O 57%, P 43%", "motion": "stretches P–O"}, {"frequency_cm-1": 1309, "symmetry": "Au (∥ b)", "relative_intensity": 1, "raman_active": false, "kinetic_energy": "O 56%, P 44%", "motion": "stretches P–O"}]}, "structure": {"cell": {"a": 9.408, "b": 13.348, "c": 7.767, "beta": 95.4}, "sites": [["Na", "8f", 0.1743, 0.1426, 0.1955], ["Cu", "4e", 0, 0.6378, 0.25], ["P", "8f", 0.1041, 0.1555, 0.6232], ["P", "8f", 0.1385, 0.4264, 0.1765], ["O", "4e", 0, 0.379, 0.25], ["O", "4e", 0, 0.896, 0.25], ["O", "8f", 0.0496, 0.138, 0.4413], ["O", "8f", 0.1226, 0.462, 0.6597], ["O", "8f", 0.1351, 0.2611, 0.6843], ["O", "8f", 0.1737, 0.3674, 0.0253], ["O", "8f", 0.2444, 0.0897, 0.6616]], "relaxed_in": "r²SCAN", "starting_structure": "a measured one from the Crystallography Open Database"}, "ground_state": {"method": "r²SCAN", "program": "dft", "energy_above_hull_meV_per_atom": 0, "magnetic_order": "ferromagnetic", "kind_of_order_is_decided_in_this_method": false}, "notes_on_the_results": {"notes": ["The Born charges, as means over directions and each element's atoms, are 1.16 for Na, 2.04 for Cu, 3.54 for P and −1.54 for O. A line's dipole needn't follow from the mean Born charges, since their principal values run from 1.59 to 2.78 for Cu and from −3.56 to −0.78 for O.", "The lowest vibration at Γ, at 29 cm⁻¹, is too near zero to tell whether the crystal would distort.", "The remaining notes are on the crystal's structure and ground state.", "The magnetic order is undecided, since the lowest states are too close to rank with confidence.", "Without a U, the gap in r²SCAN of a compound with moments on an open d shell can be several times too narrow."]}, "run_times": {"this_property": ["r²SCAN finite-difference Γ-point phonons with their ground state (38 atoms, 36 k-points, spin-polarised): 24 min on 16 vCPUs (Intel Xeon).", "r²SCAN single point with Berry-phase polarisation, 58 runs (38 atoms, 4×4×4 k-mesh, spin-polarised): 37 s to 2.1 min each on 16 vCPUs (Intel Xeon), summing to 71 min.", "HSE06 single point (38 atoms, 12 k-points, spin-polarised): 1.7 min on 16 vCPUs (Intel Xeon).", "HSE06 DFPT permittivity and Born charges with their ground state (38 atoms, 12 k-points, further k-points of its own for the field's response, spin-polarised): 14 min on 32 vCPUs (Intel Xeon).", "Together these used 33 vCPU-hours."]}}